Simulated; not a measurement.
{"formula": "Ba3Au3Ga", "space_group": "C2/m", "property": "orbital make-up of the electronic states", "method": {"name": "r²SCAN, with Löwdin's projections of the states", "program": "our DFT code", "known_error": "In our tests on 61 crystals, our DFT code and VASP agreed within 0.05 eV on a centre and 1 point on a share nine times in ten, but another choice of orbitals often changes a share by 10 to 60% of itself, and typically moves a centre by 0.1 eV, or by 0.3 for an early metal's d and 0.7 for a metal's p."}, "notes": ["Our DFT code projects the states on free atoms' orbitals, made orthogonal by Löwdin's method, and our own script averages over energy, so counts and shares are approximate.", "A shell's centre is the mean energy of the middle 80% of its filled states, over all its element's atoms, and its marks are the means around their 10% and 90% points. Its count includes its share of the bonds, so a formally empty shell has one too.", "Energies are from the Fermi level, and states are counted down to −12 eV, or −17 for Ba 5p, Ga 4s and Ga 4p. A shell may have gaps between its marks, so its centre is a mean and needn't be a level. Weight in a distant band can pull a mark far out, and the centre too.", "Densities of states are of both spins, and are converged to about 5%, except beside narrow peaks and in dips. Those at the Fermi level are averaged over about 0.1 eV, so beside a steep edge they take in its tail.", "The rest of the states lies in shells that aren't named, such as most elements' outer s, or in no orbital, as between the atoms. Most metals' empty p shells aren't projected on, so their neighbours' counts and shares take in part of that weight.", "The empty d shell of Ba is projected on for the shares, and not for the counts.", "The d shell of Ba is wide enough to take in part of the neighbours' states, so its weight at the Fermi level can be too high.", "These states are calculated without spin–orbit coupling, which would split Au 5d and Ba 5p."], "values": {"filled_shells": {"Ba 5p": {"electrons_per_atom": 6.0, "centre_eV": -14.23, "lower_mark_eV": -14.5, "upper_mark_eV": -13.8}, "Au 5d": {"electrons_per_atom": 9.8, "centre_eV": -4.63, "lower_mark_eV": -5.2, "upper_mark_eV": -4.0}, "Ga 4s": {"electrons_per_atom": 1.6, "centre_eV": -5.88, "lower_mark_eV": -8.2, "upper_mark_eV": -1.7}, "Ga 4p": {"electrons_per_atom": 2.7, "centre_eV": -2.27, "lower_mark_eV": -6.7, "upper_mark_eV": -0.2}}, "states_at_the_fermi_level_per_eV_per_atom": 0.62, "mean_states_per_eV_per_atom_in_ranges_from_the_fermi_level": {"−1.5 to 0 eV": 0.41, "−0.3 to 0 eV": 0.62, "0 to 0.3 eV": 0.64, "0 to 1.5 eV": 0.86}, "shares_at_the_fermi_level_percent": {"Ba 5d": 53, "Ga 4p": 17, "Au 5d": 4, "Ga 4s": 1, "the rest": 25}, "states_at_the_fermi_level_per_eV_per_atom_of_its_element": {"Ba 5d": 0.77, "Au 5d": 0.051, "Ga 4s": 0.047, "Ga 4p": 0.75}}, "structure": {"cell": {"a": 12.293, "b": 4.572, "c": 16.444, "beta": 107.9}, "sites": [["Ba", "4i", 0.0203, 0, 0.3881], ["Ba", "4i", 0.1037, 0, 0.9224], ["Ba", "4i", 0.2305, 0, 0.235], ["Au", "4i", 0.3362, 0, 0.454], ["Au", "4i", 0.3901, 0, 0.9224], ["Au", "4i", 0.4815, 0, 0.7674], ["Ga", "4i", 0.255, 0, 0.5889]], "relaxed_in": "r²SCAN", "starting_structure": "a calculated one from the Alexandria database"}, "ground_state": {"method": "r²SCAN", "program": "our DFT code", "energy_above_hull_meV_per_atom": 46, "magnetic_order": "none"}, "notes_on_the_results": {"notes": ["Within 1.5 eV of the Fermi level the density of states, per eV and atom and averaged over about 0.1 eV, is highest (1.05) at +0.95 eV. Within 1.5 eV of the Fermi level it is lowest (0.21) at the lower end of that range."]}, "run_times": {"this_property": ["Our DFT code, r²SCAN single point with density of states, 2 runs (14 atoms, 9×9×9 k-mesh, 16×16×16 k-mesh for the density of states): 5.5 to 9.6 min each on 16 vCPUs.", "Of these, the runs added for the analysis of the shells (methods run: r²SCAN) used 87 vCPU-minutes.", "Of these, the runs added for the analysis of the Fermi level (methods run: r²SCAN) used 2.6 vCPU-hours.", "A calculation may also rest on runs that weren't added for it."]}}